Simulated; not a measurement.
{"formula": "Li3AlH6", "space_group": "P2_1/c", "property": "effective masses", "method": {"name": "r²SCAN without spin–orbit coupling or phonons, as the bare bands' conductivity masses, averaged over each edge's carriers at 300 K", "program": "The DFT code and BoltzTraP2 26.3.1", "known_error": "In our tests against HSE06 with spin–orbit coupling, r²SCAN's mean masses were 8% off for the electrons of 12 semiconductors and 13% off for the holes of nine, which were mostly too light."}, "notes": ["A carrier's mass is the harmonic mean over directions.", "The distance to the next band is the least at one k-point, among the states within 0.1 eV of the edge.", "Coordinates of k are in the reciprocal axes of the conventional cell.", "The remaining notes are on the crystal's structure and ground state.", "The gap in r²SCAN is typically 20 to 30% too narrow, by our tests."], "caution": "The crystal's structure or ground state is in some doubt; see the notes after the results.", "structure": {"cell": {"a": 4.714, "b": 4.943, "c": 8.404, "beta": 123.34}, "sites": [["Li", "2a", 0, 0, 0], ["Li", "4e", 0.2148, 0.0547, 0.7274], ["Al", "2d", 0.5, 0, 0.5], ["H", "4e", 0.1501, 0.1768, 0.4562], ["H", "4e", 0.2431, 0.7108, 0.414], ["H", "4e", 0.3958, 0.0737, 0.2711]], "relaxed_in": "r²SCAN", "starting_structure": "a calculated one from the Open Quantum Materials Database"}, "values": {"electron_mass_mₑ": 0.55, "electron_masses_by_direction_mₑ": {"at 24° from [101]": 0.24, "along b": 1.5, "at 12° from [10−1]": 1.6}, "electron_density_of_states_mass_mₑ": 0.83, "effective_density_of_conduction_states_at_300_K_per_cm3": 1.9e+19, "conduction_bottom_at": "zone-boundary point k = (0.5, 0, 0)", "distance_to_the_next_conduction_band_eV": 0.26, "hole_mass_mₑ": 2.2, "hole_masses_by_direction_mₑ": {"at 14° from the normal to the bc plane": 1.3, "along b": 2.8, "at 14° from c": 3.9}, "hole_density_of_states_mass_mₑ": 4.8, "effective_density_of_valence_states_at_300_K_per_cm3": 2.7e+20, "valence_top_at": "near k = (0.1, 0.08, −0.22)", "distance_to_the_next_valence_band_eV": 0.47}, "ground_state": {"method": "r²SCAN", "program": "dft", "energy_above_hull_meV_per_atom": 11, "magnetic_order": "none"}, "notes_on_the_results": {"notes": ["The remaining notes are on the crystal's structure and ground state.", "The crystal lies 11 meV per atom above another structure of this formula, a measured one (COD 1531168) in space group R-3."]}, "run_times": {"this_property": ["r²SCAN single point with band energies, 5 runs (20 atoms, 60 k-points): from 4 s (bands at 274 k-points) to 9 s (bands at 100 k-points) on 16 vCPUs (Intel Xeon), summing to 35 s.", "r²SCAN single point with band energies (20 atoms, 60 k-points, bands at 1 k-point): 6 s on 4 vCPUs (Intel Xeon).", "BoltzTraP2, band interpolation and Boltzmann transport (20 atoms, 4 bands, 597 irreducible k-points): 11 s on 4 vCPUs (AMD EPYC).", "Together these used 10 vCPU-minutes."]}}